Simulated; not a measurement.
{"formula": "C24H20O10S2", "space_group": "P-1", "property": "electric field gradients and quadrupole couplings", "method": {"name": "r²SCAN+rVV10", "program": "dft", "known_error": "In our tests on 74 crystals, 83 quadrupole couplings of various elements lay typically 10% from the measured ones, and within 25% four times in five, though small ones can be far off."}, "notes": ["The gradients are for atoms at rest. Vzz is the tensor's principal value of largest size. A coupling is the size of eQVzz/h, for the isotope's tabulated quadrupole moment Q (Stone, IAEA, INDC(NDS)-0833, 2021). A site's number counts its element's sites in the structure's order.", "Our tests had no ²H. Where water or a CH₃, NH₃ or NH₄ group turns, a measured coupling is an average, and can be far smaller.", "The remaining notes are on the crystal's structure and ground state.", "In a crystal of molecules, the gap in r²SCAN+rVV10 was typically 35 to 45% narrower than by G₀W₀ in our tests."], "values": {"sites": {"C1": {"Vzz_1e21_V_per_m2": 2.46, "asymmetry": 0.28}, "C2": {"Vzz_1e21_V_per_m2": 3.15, "asymmetry": 0.3}, "C3": {"Vzz_1e21_V_per_m2": -2.02, "asymmetry": 0.41}, "C4": {"Vzz_1e21_V_per_m2": 4.14, "asymmetry": 0.14}, "C5": {"Vzz_1e21_V_per_m2": 3.46, "asymmetry": 0.08}, "C6": {"Vzz_1e21_V_per_m2": 3.09, "asymmetry": 0.18}, "C7": {"Vzz_1e21_V_per_m2": 3.31, "asymmetry": 0.11}, "C8": {"Vzz_1e21_V_per_m2": 3.08, "asymmetry": 0.36}, "C9": {"Vzz_1e21_V_per_m2": -3.41, "asymmetry": 0.56}, "C10": {"Vzz_1e21_V_per_m2": 3.11, "asymmetry": 0.31}, "C11": {"Vzz_1e21_V_per_m2": 4.07, "asymmetry": 0.15}, "C12": {"Vzz_1e21_V_per_m2": -3.19, "asymmetry": 0.6}, "H1": {"Vzz_1e21_V_per_m2": 2.79, "asymmetry": 0.05, "isotope": "2H", "quadrupole_coupling_size_MHz": 0.193, "highest_NQR_line_MHz": 0.147}, "H2": {"Vzz_1e21_V_per_m2": 2.86, "asymmetry": 0.09, "isotope": "2H", "quadrupole_coupling_size_MHz": 0.198, "highest_NQR_line_MHz": 0.153}, "H3": {"Vzz_1e21_V_per_m2": 2.61, "asymmetry": 0.11, "isotope": "2H", "quadrupole_coupling_size_MHz": 0.181, "highest_NQR_line_MHz": 0.14}, "H4": {"Vzz_1e21_V_per_m2": 2.8, "asymmetry": 0.07, "isotope": "2H", "quadrupole_coupling_size_MHz": 0.193, "highest_NQR_line_MHz": 0.149}, "H5": {"Vzz_1e21_V_per_m2": 2.66, "asymmetry": 0.09, "isotope": "2H", "quadrupole_coupling_size_MHz": 0.184, "highest_NQR_line_MHz": 0.142}, "H6": {"Vzz_1e21_V_per_m2": 2.72, "asymmetry": 0.05, "isotope": "2H", "quadrupole_coupling_size_MHz": 0.188, "highest_NQR_line_MHz": 0.144}, "H7": {"Vzz_1e21_V_per_m2": 2.86, "asymmetry": 0.07, "isotope": "2H", "quadrupole_coupling_size_MHz": 0.198, "highest_NQR_line_MHz": 0.152}, "H8": {"Vzz_1e21_V_per_m2": 2.88, "asymmetry": 0.04, "isotope": "2H", "quadrupole_coupling_size_MHz": 0.199, "highest_NQR_line_MHz": 0.151}, "H9": {"Vzz_1e21_V_per_m2": 2.77, "asymmetry": 0.04, "isotope": "2H", "quadrupole_coupling_size_MHz": 0.191, "highest_NQR_line_MHz": 0.146}, "H10": {"Vzz_1e21_V_per_m2": 2.35, "asymmetry": 0.15, "isotope": "2H", "quadrupole_coupling_size_MHz": 0.162, "highest_NQR_line_MHz": 0.128}, "O1": {"Vzz_1e21_V_per_m2": 12.5, "asymmetry": 0.23, "Vzz_axis": "towards a neighbouring S", "isotope": "17O", "quadrupole_coupling_size_MHz": 7.74, "highest_NQR_line_MHz": 2.3}, "O2": {"Vzz_1e21_V_per_m2": 13.7, "asymmetry": 0.17, "Vzz_axis": "at 45° to the line to its nearest atom, an H", "isotope": "17O", "quadrupole_coupling_size_MHz": 8.48, "highest_NQR_line_MHz": 2.53}, "O3": {"Vzz_1e21_V_per_m2": 12.0, "asymmetry": 0.16, "Vzz_axis": "towards a neighbouring S", "isotope": "17O", "quadrupole_coupling_size_MHz": 7.44, "highest_NQR_line_MHz": 2.22}, "O4": {"Vzz_1e21_V_per_m2": 12.9, "asymmetry": 0.27, "Vzz_axis": "towards a neighbouring S", "isotope": "17O", "quadrupole_coupling_size_MHz": 7.98, "highest_NQR_line_MHz": 2.36}, "O5": {"Vzz_1e21_V_per_m2": 13.7, "asymmetry": 0.24, "Vzz_axis": "at 46° to the line to its nearest atom, an H", "isotope": "17O", "quadrupole_coupling_size_MHz": 8.48, "highest_NQR_line_MHz": 2.52}, "S": {"Vzz_1e21_V_per_m2": 1.33, "asymmetry": 0.5, "isotope": "33S", "quadrupole_coupling_size_MHz": 2.24, "highest_NQR_line_MHz": 1.16}}}, "structure": {"cell": {"a": 7.006, "b": 8.063, "c": 9.944, "alpha": 104.14, "beta": 104.56, "gamma": 90.2}, "sites": [["C", "2i", 0.0067, 0.0531, 0.4528], ["C", "2i", 0.1348, 0.8245, 0.5688], ["C", "2i", 0.1642, 0.0299, 0.3848], ["C", "2i", 0.1995, 0.2983, 0.8026], ["C", "2i", 0.2607, 0.3981, 0.7235], ["C", "2i", 0.2835, 0.8064, 0.5005], ["C", "2i", 0.2988, 0.9103, 0.4085], ["C", "2i", 0.3107, 0.2305, 0.9105], ["C", "2i", 0.337, 0.6799, 0.077], ["C", "2i", 0.3713, 0.5828, 0.1781], ["C", "2i", 0.4537, 0.4518, 0.7345], ["C", "2i", 0.4852, 0.7581, 0.0306], ["H", "2i", 0.0414, 0.2699, 0.7789], ["H", "2i", 0.1252, 0.7459, 0.641], ["H", "2i", 0.1229, 0.7695, 0.9486], ["H", "2i", 0.1452, 0.438, 0.6447], ["H", "2i", 0.2266, 0.1562, 0.9565], ["H", "2i", 0.2372, 0.527, 0.1904], ["H", "2i", 0.3922, 0.7133, 0.518], ["H", "2i", 0.4176, 0.898, 0.3562], ["H", "2i", 0.4743, 0.5313, 0.6649], ["H", "2i", 0.4878, 0.1401, 0.1228], ["O", "2i", -0.0001, 0.1158, 0.1518], ["O", "2i", 0.1499, 0.694, 0.017], ["O", "2i", 0.2248, 0.3315, 0.3429], ["O", "2i", 0.3538, 0.0821, 0.2066], ["O", "2i", 0.4091, 0.8236, 0.9214], ["S", "2i", 0.1874, 0.1523, 0.2629]], "relaxed_in": "r²SCAN+rVV10", "starting_structure": "a measured one from the Crystallography Open Database"}, "ground_state": {"method": "r²SCAN+rVV10", "program": "dft", "energy_above_hull_meV_per_atom": 244, "magnetic_order": "none"}, "notes_on_the_results": {"notes": ["By Löwdin's projections, O2's p orbital along the axis of Vzz holds 1.34 electrons, and the two across it 1.74 each on average; O4's p orbital along the axis of Vzz holds 1.45 electrons, and the two across it 1.79 each on average; O5's p orbital along the axis of Vzz holds 1.34 electrons, and the two across it 1.73 each on average. These counts move charge from anions to cations, so they compare only between sites with like neighbours, and to about 0.03 electron. In our tests such counts followed large changes of a gradient, but not always those of about 10%."]}, "run_times": {"this_property": ["r²SCAN+rVV10 single point with electric field gradients (56 atoms, 84 k-points): 41 s on 16 vCPUs (Intel Xeon).", "r²SCAN+rVV10 single point (56 atoms, 84 k-points): 32 s on 16 vCPUs (AMD EPYC).", "Together these used 19 vCPU-minutes."]}}